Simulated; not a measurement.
{"series": "Responses to fields and strains: ZrO2 with n Al on cation sites, n Sc on cation sites and n anion vacancies, in a cell of 32 formula units, stress-free", "what_changes": "the number n", "about": "These values are gathered from the members' own records, and the series may have further members that aren't given here. A pair of members is compared in the methods that have both. The methods disagree on it if two put it in opposite orders, each by more than any stated margin, and it's otherwise too close to tell if one is within that margin. Signs are counted likewise. A percentage is null where the mean size is within the margin. Agreement between methods doesn't show that they're right.", "quantities": [{"quantity": "the polar phase's mean static permittivity", "methods_and_checks": ["DFT, for one domain at 0 K, from structures that the learned potential PET-MAD proposed. Each functional has its own relaxations. Against measurements, the static permittivity of stress-free cells in r²SCAN+rVV10 had errors of −31 to +145% (8 values) in HfO2 and its alloys and −11 to +27% (6 values) in ZrO2 and its alloys."], "members": [{"member": "n = 0 (Zr32O64)", "r²SCAN+rVV10": 25.0, "r²SCAN": 25.8, "PBEsol": 26.4, "LDA": 24.5, "HSE06": 24.8}, {"member": "n = 1 (Zr30AlScO63)", "r²SCAN+rVV10": 26.2, "r²SCAN": 26.5, "PBEsol": 27.3, "LDA": 25.5, "HSE06": 25.3}, {"member": "n = 2 (Zr28Al2Sc2O62)", "note": "In r²SCAN and HSE06 the polar cell lies 27 to 28% of the way from the pure phase to the tetragonal phase, so its piezoelectric constants can be far from an undistorted one's. Of two searches for the stress-free polar phase, before any neutral vacancy was added, the less distorted cell was kept, which lay 23% of the way to another phase or variant. The other, at 30%, was 5 meV per formula unit lower in r²SCAN+rVV10. The polar phase's ions don't respond linearly to fields of ±1 MV/cm in r²SCAN+rVV10, so its linear values may hold only for much smaller ones.", "r²SCAN+rVV10": 31.2, "r²SCAN": 32.1, "PBEsol": 31.0, "HSE06": 30.7}], "agreement": {"margin": 0.3, "all methods": {"on_each_member's_sign": {"agree": 3, "disagree": 0}, "on_each_pair's_order": {"agree": 3, "disagree": 0}}, "r²SCAN against r²SCAN+rVV10": {"on_each_member's_sign": {"agree": 3, "disagree": 0}, "on_each_pair's_order": {"agree": 3, "disagree": 0}, "mean_difference": 0.667, "mean_absolute_difference_as_percent_of_the_mean_size": 2.4, "mean_absolute_difference_in_changes_between_members_as_percent_of_their_mean_size": 9.7}, "PBEsol against r²SCAN+rVV10": {"on_each_member's_sign": {"agree": 3, "disagree": 0}, "on_each_pair's_order": {"agree": 3, "disagree": 0}, "mean_difference": 0.767, "mean_absolute_difference_as_percent_of_the_mean_size": 3.3, "mean_absolute_difference_in_changes_between_members_as_percent_of_their_mean_size": 25.8}, "HSE06 against r²SCAN+rVV10": {"on_each_member's_sign": {"agree": 3, "disagree": 0}, "on_each_pair's_order": {"agree": 3, "disagree": 0}, "mean_difference": -0.533, "mean_absolute_difference_as_percent_of_the_mean_size": 1.9, "mean_absolute_difference_in_changes_between_members_as_percent_of_their_mean_size": 11.3}, "LDA against r²SCAN+rVV10": {"on_each_member's_sign": {"agree": 2, "disagree": 0}, "on_each_pair's_order": {"agree": 1, "disagree": 0}, "mean_difference": -0.6, "mean_absolute_difference_as_percent_of_the_mean_size": 2.3, "mean_absolute_difference_in_changes_between_members_as_percent_of_their_mean_size": 16.7}}}, {"quantity": "the polar phase's e33, in C/m²", "methods_and_checks": ["DFT, for one domain at 0 K, from structures that the learned potential PET-MAD proposed. Each functional has its own relaxations. Signs are for an axis along the polarisation, as counted from the fluorite structure. This quantity wasn't checked against measurements in HfO2 or ZrO2."], "members": [{"member": "n = 0 (Zr32O64)", "r²SCAN+rVV10": -1.66, "r²SCAN": -1.48, "PBEsol": -1.56, "LDA": -1.78, "HSE06": -1.41}, {"member": "n = 1 (Zr30AlScO63)", "r²SCAN+rVV10": -1.66, "r²SCAN": -1.32, "PBEsol": -1.52, "LDA": -1.49, "HSE06": -1.19}, {"member": "n = 2 (Zr28Al2Sc2O62)", "note": "In r²SCAN and HSE06 the polar cell lies 27 to 28% of the way from the pure phase to the tetragonal phase, so its piezoelectric constants can be far from an undistorted one's. Of two searches for the stress-free polar phase, before any neutral vacancy was added, the less distorted cell was kept, which lay 23% of the way to another phase or variant. The other, at 30%, was 5 meV per formula unit lower in r²SCAN+rVV10. The polar phase's ions don't respond linearly to fields of ±1 MV/cm in r²SCAN+rVV10, so its linear values may hold only for much smaller ones.", "r²SCAN": -1.98, "PBEsol": -1.83, "HSE06": -1.83}]}, {"quantity": "the polar phase's d33 with its plane clamped, in pm/V", "methods_and_checks": ["DFT, for one domain at 0 K, from structures that the learned potential PET-MAD proposed. Each functional has its own relaxations. Signs are for an axis along the polarisation, as counted from the fluorite structure. This quantity wasn't checked against measurements in HfO2 or ZrO2."], "members": [{"member": "n = 0 (Zr32O64)", "r²SCAN+rVV10": -4.43, "r²SCAN": -3.9, "PBEsol": -4.29, "LDA": -4.76, "HSE06": -3.56}, {"member": "n = 1 (Zr30AlScO63)", "r²SCAN+rVV10": -4.9, "r²SCAN": -3.6, "PBEsol": -4.54, "LDA": -3.92, "HSE06": -3.08}, {"member": "n = 2 (Zr28Al2Sc2O62)", "note": "In r²SCAN and HSE06 the polar cell lies 27 to 28% of the way from the pure phase to the tetragonal phase, so its piezoelectric constants can be far from an undistorted one's. Of two searches for the stress-free polar phase, before any neutral vacancy was added, the less distorted cell was kept, which lay 23% of the way to another phase or variant. The other, at 30%, was 5 meV per formula unit lower in r²SCAN+rVV10. The polar phase's ions don't respond linearly to fields of ±1 MV/cm in r²SCAN+rVV10, so its linear values may hold only for much smaller ones.", "r²SCAN": -5.66, "PBEsol": -5.11, "HSE06": -5.11}]}, {"quantity": "the tetragonal phase's mean static permittivity", "methods_and_checks": ["DFT, for one domain at 0 K, from structures that the learned potential PET-MAD proposed. Each functional has its own relaxations. Against measurements, the static permittivity of stress-free cells in r²SCAN+rVV10 had errors of −31 to +145% (8 values) in HfO2 and its alloys and −11 to +27% (6 values) in ZrO2 and its alloys."], "members": [{"member": "n = 0 (Zr32O64)", "r²SCAN+rVV10": 48.7, "r²SCAN": 56.8, "PBEsol": 51.5, "LDA": 40.2, "HSE06": 52.3}, {"member": "n = 1 (Zr30AlScO63)", "r²SCAN+rVV10": 44.0, "r²SCAN": 54.4, "PBEsol": 47.5, "LDA": 36.3, "HSE06": 52.7}, {"member": "n = 2 (Zr28Al2Sc2O62)", "note": "In every method the tetragonal cell has distorted with the cell's own period, and only 62% of the Hf and Zr that could have eight bonds keep them. That can halve its permittivity.", "r²SCAN+rVV10": 31.1, "r²SCAN": 36.1, "PBEsol": 34.0, "LDA": 29.4, "HSE06": 33.6}], "agreement": {"margin": 0.4, "all methods": {"on_each_member's_sign": {"agree": 3, "disagree": 0}, "on_each_pair's_order": {"agree": 2, "disagree": 0, "too_close_to_tell": 1}}, "r²SCAN against r²SCAN+rVV10": {"on_each_member's_sign": {"agree": 3, "disagree": 0}, "on_each_pair's_order": {"agree": 3, "disagree": 0}, "mean_difference": 7.83, "mean_absolute_difference_as_percent_of_the_mean_size": 19.0, "mean_absolute_difference_in_changes_between_members_as_percent_of_their_mean_size": 30.7}, "PBEsol against r²SCAN+rVV10": {"on_each_member's_sign": {"agree": 3, "disagree": 0}, "on_each_pair's_order": {"agree": 3, "disagree": 0}, "mean_difference": 3.07, "mean_absolute_difference_as_percent_of_the_mean_size": 7.4, "mean_absolute_difference_in_changes_between_members_as_percent_of_their_mean_size": 4.0}, "LDA against r²SCAN+rVV10": {"on_each_member's_sign": {"agree": 3, "disagree": 0}, "on_each_pair's_order": {"agree": 3, "disagree": 0}, "mean_difference": -5.97, "mean_absolute_difference_as_percent_of_the_mean_size": 14.5, "mean_absolute_difference_in_changes_between_members_as_percent_of_their_mean_size": 38.6}, "HSE06 against r²SCAN+rVV10": {"on_each_member's_sign": {"agree": 3, "disagree": 0}, "on_each_pair's_order": {"agree": 2, "disagree": 0, "too_close_to_tell": 1}, "mean_difference": 4.93, "mean_absolute_difference_as_percent_of_the_mean_size": 12.0, "mean_absolute_difference_in_changes_between_members_as_percent_of_their_mean_size": 35.2}}}, {"quantity": "the monoclinic phase's mean static permittivity", "methods_and_checks": ["DFT, for one domain at 0 K, from structures that the learned potential PET-MAD proposed. Each functional has its own relaxations. Against measurements, the static permittivity of stress-free cells in r²SCAN+rVV10 had errors of −31 to +145% (8 values) in HfO2 and its alloys and −11 to +27% (6 values) in ZrO2 and its alloys."], "members": [{"member": "n = 0 (Zr32O64)", "r²SCAN+rVV10": 19.8, "r²SCAN": 20.1, "PBEsol": 20.6, "LDA": 19.5, "HSE06": 19.2}, {"member": "n = 1 (Zr30AlScO63)", "r²SCAN+rVV10": 19.5, "r²SCAN": 19.9, "PBEsol": 20.6, "LDA": 19.4, "HSE06": 19.2}, {"member": "n = 2 (Zr28Al2Sc2O62)", "r²SCAN+rVV10": 19.9, "r²SCAN": 20.7, "PBEsol": 20.7, "LDA": 19.2, "HSE06": 22.9}], "agreement": {"margin": 0.2, "all methods": {"on_each_member's_sign": {"agree": 3, "disagree": 0}, "on_each_pair's_order": {"agree": 0, "disagree": 1, "too_close_to_tell": 2}}, "r²SCAN against r²SCAN+rVV10": {"on_each_member's_sign": {"agree": 3, "disagree": 0}, "on_each_pair's_order": {"agree": 1, "disagree": 0, "too_close_to_tell": 2}, "mean_difference": 0.5, "mean_absolute_difference_as_percent_of_the_mean_size": 2.5, "mean_absolute_difference_in_changes_between_members_as_percent_of_their_mean_size": 125.0}, "PBEsol against r²SCAN+rVV10": {"on_each_member's_sign": {"agree": 3, "disagree": 0}, "on_each_pair's_order": {"agree": 0, "disagree": 0, "too_close_to_tell": 3}, "mean_difference": 0.9, "mean_absolute_difference_as_percent_of_the_mean_size": 4.6, "mean_absolute_difference_in_changes_between_members_as_percent_of_their_mean_size": 75.0}, "LDA against r²SCAN+rVV10": {"on_each_member's_sign": {"agree": 3, "disagree": 0}, "on_each_pair's_order": {"agree": 0, "disagree": 0, "too_close_to_tell": 3}, "mean_difference": -0.367, "mean_absolute_difference_as_percent_of_the_mean_size": 1.9, "mean_absolute_difference_in_changes_between_members_as_percent_of_their_mean_size": 150.0}, "HSE06 against r²SCAN+rVV10": {"on_each_member's_sign": {"agree": 3, "disagree": 0}, "on_each_pair's_order": {"agree": 1, "disagree": 0, "too_close_to_tell": 2}, "mean_difference": 0.7, "mean_absolute_difference_as_percent_of_the_mean_size": 6.6, "mean_absolute_difference_in_changes_between_members_as_percent_of_their_mean_size": 900.0}}}]}